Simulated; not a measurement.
{"formula": "Li2CdO2", "space_group": "P-3m1", "property": "spin–orbit splittings at the band edges", "method": {"name": "r²SCAN with spin–orbit coupling", "program": "dft", "known_error": "In our tests on 11 semiconductors with no atom heavier than tellurium, r²SCAN's split-off energies were typically 5% under the measured ones (in Carrier and Wei, arXiv:cond-mat/0403409), while its gaps are usually too narrow, and its spin splittings have had only one test against measurement (Sakano et al., arXiv:1205.3005)."}, "notes": ["The bands, and so the gap, were made self-consistent with spin–orbit coupling, with no atom moved.", "The crystal has an inversion, which with time reversal keeps every level twofold, so no band's spins are split.", "The remaining notes are on the crystal's structure and ground state.", "The gap in r²SCAN is typically 20 to 30% too narrow, by our tests."], "values": {"r²SCAN_gap_without_the_coupling_eV": 2.66, "r²SCAN_gap_with_the_coupling_eV": 2.66, "valence_top_at": "A", "conduction_bottom_at": "Γ", "valence_spin_splitting_meV": 0, "valence_spin_splitting_coefficient_α_eV_Å": 0, "conduction_spin_splitting_meV": 0, "conduction_spin_splitting_coefficient_α_eV_Å": 0}, "structure": {"cell": {"a": 3.279, "c": 5.421}, "sites": [["Li", "2d", "1/3", "2/3", 0.3732], ["Cd", "1a", 0, 0, 0], ["O", "2d", "1/3", "2/3", 0.7381]], "relaxed_in": "r²SCAN", "starting_structure": "a calculated one, made by putting other elements into a structure from the Materials Project or the Crystallography Open Database and relaxing it with the learned potential PET-OMat"}, "ground_state": {"method": "r²SCAN", "program": "dft", "energy_above_hull_meV_per_atom": 0, "magnetic_order": "none"}, "notes_on_the_results": {"notes": ["Without the coupling, neither edge is a threefold level that lies clear of the other bands, so no split-off energy is given."]}, "run_times": {"this_property": ["r²SCAN+SOC single point with band energies (5 atoms, 240 k-points, with a search for the band edges over many further k-points): 7 s on 4 vCPUs (Intel Xeon)."]}}